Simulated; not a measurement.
{"what": "The least recoil energy that knocks HfF₄ off a surface, as in sputtering and in the ion step of plasma atomic layer etching", "surface": "bare monoclinic HfO₂(-111), then modified (O replaced by 2 F: 7 in the cell, or 5.3 per nm²)", "kick": "It's given to the group HfF₄, led by its Hf, with ligands that it shared with its neighbours, along the outward normal. All its atoms get the same velocity, whereas a real collision usually hits one. Of a recoil of the Hf alone, only 70% would be the motion of the group as a whole, so its threshold could be quite different.", "series": "Other records change the material, its ending, the modifier, its coverage, the kicked atoms or the angle.", "method": "Born–Oppenheimer molecular dynamics in plane-wave PAW DFT, with r²SCAN in VASP, a cutoff of 400 eV and no dipole correction. It has Γ alone, Gaussian smearing of 0.08 eV, whose free energy it follows, and the PAW files F, Hf_pv and O.", "search": "The kicked atoms are given one common velocity, and the rest start still, at 0 K. Velocity Verlet moves them on VASP's forces, with no thermostat and a time step that keeps each move under about 0.1 Å. As bonds stretch, the electrons are solved again from spin-polarised starts, and a lower state is taken. A trial near the threshold then goes back to about where that state became the lower. The energy that it still gains is added to the outward motion of the kicked atoms and their ligands. A trial ends once the leading atom has turned back, or has come clear, with whatever it carries, by 2.5 Å more than the covalent radii's sum and at least 4 Å, or by 0.8 Å less once it's over the whole slab and pulled by under 0.2 eV/Å. One that does neither in 1.6 ps or 700 steps, or that nears the slab's next image, counts as not leaving. One that is clear counts as leaving if it has energy to spare. That is its kinetic energy along the normal, less the binding that remains and the numerical drift of the total energy, of which a hot molecule, or one with atoms that weren't kicked, is charged only its rise's share. The binding comes from the slab and the fragment calculated apart, each neutral and as it stands. Kicks are tried until one that takes it off and one that doesn't lie within 6%. That assumes that a stronger kick never does less, which can fail where the atom runs into others or can take them with it. Where that seemed likely, a weaker kick was tried too.", "limits": "This is one site and one direction, and counts only the first flight. What leaves is taken to be neutral, and the electrons stay in their lowest state that was found. Their total spin is free to change, which a real flight may be too quick for, and would then cost more. There are no vibrations, which would spread the threshold, and no spin–orbit coupling, which would lower it for a heavy open-shell atom. It isn't the ion energy at which sputtering begins, since an ion passes on only part of its energy, and that has to be turned outwards.", "check_against_measurements": "Three thresholds in r²SCAN were checked against electron-beam damage. A threshold's largest part is the energy to free an atom, which was checked by 24 elements' cohesive energies, without zero-point or spin–orbit terms. In r²SCAN those are a mean of 0.36 eV (6%) off, and the differences between elements 0.51 eV (25%), of which 94% have the right sign. The three thresholds meet the marks that were set beforehand, and those differences miss theirs, of 20%. Neither check has a surface of this sort, so it's unchecked.", "slab": "Hf₃₆F₁₄O₆₅, over 131 Å². The slab was cut from the bulk crystal, with 3 trilayers, of which the lowest is held. Its back is bare and relaxed. The modified layer is the lowest, in r²SCAN+rVV10 in our DFT code, of those that learned potentials proposed after 14,226 trial structures. A plasma leaves a layer that is less ordered, and often thicker. Its lattice is r²SCAN+rVV10's, from our DFT code. Its free atoms were relaxed in r²SCAN in VASP, to a largest force of 0.04 eV/Å.", "threshold_in_r²SCAN": {"eV": 15.5, "between_eV": [14.94, 15.76], "found": "where the spare energy vanishes, by interpolation", "the_Hf_leaves_just_above_it_as": "HfF₃"}, "the_kicked_atoms": {"about": "In r²SCAN, before the kick. Bonds are judged by distance, up to 1.25 times the covalent radii's sum, but none is counted between a compound's cations, and only one for an H on a non-metal. Bader's charges scatter by about 0.1 e between like atoms.", "kicked_mass_Da": 254.5, "depth_of_the_Hf_under_the_highest_atom_Å": 1.86, "bonds_to_the_rest_Å": {"Hf–O": [2.04, 2.12, 2.35], "Hf–F": [2.45], "F–Hf": [2.0, 2.03, 2.13, 2.41]}, "bonds_within_the_group_Å": {"Hf–F": [1.87, 2.16, 2.16, 2.34]}, "Bader_charges_e": {"the_kicked_Hf": 2.74, "the_whole_group": -0.13, "mean_of_the_atoms_that_hold_it": {"F": -0.79, "Hf": 2.67, "O": -1.28}}, "the_slab's_gap_on_these_k_points_eV": 4.54}, "frozen_removal_energy": {"about": "The energy to take the kicked atoms far away with every atom frozen, theirs and the slab's, as single points on the r²SCAN structure. The slab and the free atoms are each neutral, and each the lowest that a few starting spins led to. The other methods start from r²SCAN's electronic states, and only rVV10 has long-range dispersion. Nothing relaxes, so it's more than a desorption energy.", "eV": {"r²SCAN": 15.97, "r²SCAN+rVV10": 16.57, "PBEsol": 14.94, "RPBE": 12.44, "HSE06": 15.62}, "the_methods": "agree that it costs energy", "spread_eV": 4.13, "spread_%_of_r²SCAN's": 25.9, "moments_in_r²SCAN_μB": {"free HfF₄": 0, "the slab that is left": 0.0}}, "trials_in_r²SCAN": [{"kick_eV": 14.94, "outcome": "HfF₃ comes clear, but would fall back", "kicked_atoms_that_the_Hf_left_behind": ["F"], "after_fs": 309, "steps_calculated": 107, "highest_rise_of_the_group's_centre_Å": 4.69, "binding_that_remains_eV": 0.79, "spare_eV": -0.65, "gained_by_changes_of_spin_state_eV": 0.03, "drift_of_the_total_energy_%_of_the_kick": 5.2}, {"kick_eV": 15.76, "outcome": "HfF₃ leaves", "kicked_atoms_that_the_Hf_left_behind": ["F"], "after_fs": 284, "steps_calculated": 113, "highest_rise_of_the_group's_centre_Å": 5.16, "binding_that_remains_eV": 0.81, "spare_eV": 0.38, "gained_by_changes_of_spin_state_eV": 0.04, "drift_of_the_total_energy_%_of_the_kick": 3.6}, {"kick_eV": 16.23, "outcome": "HfF₃ leaves", "kicked_atoms_that_the_Hf_left_behind": ["F"], "after_fs": 266, "steps_calculated": 93, "highest_rise_of_the_group's_centre_Å": 5.25, "binding_that_remains_eV": 1.06, "spare_eV": 0.56, "drift_of_the_total_energy_%_of_the_kick": 3.8}, {"kick_eV": 22.66, "outcome": "HfF₃ leaves", "kicked_atoms_that_the_Hf_left_behind": ["F"], "after_fs": 132, "steps_calculated": 54, "highest_rise_of_the_group's_centre_Å": 4.27, "kinetic_energy_along_the_normal_eV": 9.42, "binding_that_remains_eV": 0.97, "spare_eV": 8.13, "gained_by_changes_of_spin_state_eV": 0.02, "drift_of_the_total_energy_%_of_the_kick": 1.6}], "the_slowest_flight_that_left": {"about": "In r²SCAN, after the kick of 15.76 eV. The rise, the kinetic energy and the pull are along the normal, for the centre of mass of the kicked atoms with any ligands that hung on them, less any that have broken away. Their moment is that within the PAW spheres, which hold only part of it.", "columns": ["fs", "rise_Å", "kinetic_energy_eV", "the_cell's_potential_energy_eV", "pull_back_eV_per_Å", "moment_μB"], "rows": [[15.62, 13.52, 1.87, 6.63, 0.0], [34.13, 1.07, 9.79, 3.51, 6.52, 0.0], [52.71, 1.54, 6.97, 5.46, 5.48, 0.0], [76.64, 2.04, 4.81, 8.59, 2.93, 0.0], [103.64, 2.52, 3.99, 9.24, 0.34, 0.0], [133.47, 3.04, 3.72, 9.69, 2.46, 0.0], [153.32, 3.51, 2.9, 9.91, 1.61, 0.0], [189.13, 4.03, 2.23, 10.68, 0.99, 0.0], [228.13, 4.52, 1.73, 10.75, 0.83, 0.0], [272.27, 5.03, 1.52, 11.09, 0.3, 0.22]], "hardest_pull_eV_per_Å": 6.97, "at_a_rise_of_Å": 0.77, "as_HfF₃_comes_clear": {"angle_from_the_normal_deg": 30, "kinetic_energy_of_its_sideways_motion_eV": 0.5, "kinetic_energy_of_its_rotation_and_vibration_eV": 0.76, "kinetic_energy_of_the_slab_eV": 2.31, "largest_move_of_an_atom_of_the_slab_Å": 2.09}}, "tests_of_the_method": {"The frozen removal energy in r²SCAN on a shifted 2×2 mesh": {"eV": 15.96, "difference_eV": -0.01, "difference_%": -0.1}}, "structure": {"about": "In Å, with atoms counted from 0.", "cell": [[11.87, 0.0, 0.0], [-4.945, 11.033, 0.0], [0.0, 0.0, 24.2]], "symbols": ["O", "O", "O", "O", "O", "O", "O", "O", "O", "Hf", "Hf", "Hf", "O", "O", "O", "Hf", "Hf", "Hf", "Hf", "Hf", "Hf", "O", "O", "O", "Hf", "Hf", "Hf", "O", "O", "O", "O", "O", "O", "O", "O", "O", "O", "O", "O", "O", "O", "O", "O", "O", "O", "Hf", "Hf", "Hf", "O", "O", "O", "Hf", "Hf", "Hf", "Hf", "Hf", "Hf", "O", "O", "O", "Hf", "Hf", "Hf", "O", "O", "O", "O", "O", "O", "O", "O", "O", "O", "O", "O", "O", "O", "O", "O", "Hf", "Hf", "Hf", "O", "O", "Hf", "Hf", "Hf", "Hf", "Hf", "Hf", "O", "Hf", "Hf", "Hf", "O", "O", "O", "O", "O", "O", "O", "F", "F", "F", "F", "F", "F", "F", "F", "F", "F", "F", "F", "F", "F"], "positions": [[-3.286, 10.529, 2.0], [2.319, 6.852, 2.0], [7.924, 3.174, 2.0], [4.985, 4.093, 2.448], [10.59, 0.416, 2.448], [-0.62, 7.771, 2.448], [4.385, 0.5, 2.553], [5.045, 7.855, 2.553], [-1.22, 4.177, 2.553], [-1.768, 9.662, 2.904], [3.837, 5.984, 2.904], [9.442, 2.306, 2.904], [2.559, 4.306, 2.949], [8.164, 0.628, 2.949], [-3.046, 7.983, 2.949], [3.79, 2.556, 3.16], [4.451, 9.911, 3.16], [-1.815, 6.234, 3.16], [0.645, 3.773, 3.445], [6.25, 0.095, 3.445], [6.91, 7.45, 3.445], [1.771, 1.988, 3.136], [2.431, 9.343, 3.136], [8.036, 5.665, 3.136], [0.579, 0.316, 3.425], [1.239, 7.671, 3.425], [6.844, 3.994, 3.425], [5.826, 2.098, 3.943], [6.486, 9.454, 3.943], [0.221, 5.776, 3.943], [0.09, 9.564, 4.154], [5.695, 5.886, 4.154], [-0.571, 2.208, 4.154], [-2.697, 10.416, 4.492], [2.908, 6.738, 4.492], [8.513, 3.06, 4.492], [3.736, 2.924, 5.13], [4.388, 10.25, 5.13], [-1.881, 6.585, 5.126], [1.042, 3.847, 5.501], [6.646, 0.172, 5.505], [7.306, 7.523, 5.498], [0.24, 0.278, 5.755], [0.895, 7.63, 5.759], [6.497, 3.952, 5.721], [5.468, 2.025, 6.052], [6.131, 9.393, 6.056], [-0.124, 5.708, 6.047], [4.197, 0.429, 6.141], [4.888, 7.764, 6.199], [-1.403, 4.106, 6.147], [0.37, 9.626, 6.266], [5.97, 5.929, 6.204], [-0.289, 2.278, 6.266], [-2.676, 10.868, 6.455], [2.939, 7.191, 6.499], [8.537, 3.513, 6.447], [-1.564, 9.036, 6.541], [4.075, 5.361, 6.595], [9.652, 1.686, 6.534], [2.813, 3.763, 6.784], [8.411, 0.09, 6.775], [-2.794, 7.445, 6.77], [1.78, 1.848, 7.068], [2.429, 9.193, 7.065], [7.968, 5.527, 7.073], [1.638, 5.587, 7.27], [7.24, 1.926, 7.284], [-3.985, 9.257, 7.306], [4.476, 2.828, 7.624], [5.129, 10.2, 7.616], [-1.167, 6.483, 7.616], [0.459, 10.221, 8.254], [-0.162, 2.862, 8.262], [-2.375, 10.95, 8.528], [3.218, 7.278, 8.601], [8.882, 3.594, 8.517], [8.015, 0.024, 8.932], [-3.211, 7.349, 8.942], [1.461, 1.727, 9.157], [2.091, 9.083, 9.158], [7.798, 5.376, 9.18], [0.827, 7.492, 9.384], [6.503, 3.802, 9.396], [1.953, 5.738, 9.381], [7.57, 2.032, 9.369], [-3.66, 9.385, 9.396], [4.517, 3.177, 9.765], [5.145, 10.498, 9.737], [-1.11, 6.829, 9.735], [0.083, 5.09, 9.867], [-0.682, 10.909, 9.789], [4.852, 7.286, 10.287], [-1.31, 3.527, 9.8], [3.217, 1.615, 10.194], [3.796, 9.027, 10.273], [-2.369, 5.25, 10.23], [2.474, 3.734, 8.965], [6.324, 8.761, 9.896], [5.702, 1.421, 9.873], [0.229, 0.116, 9.44], [6.043, 6.496, 8.297], [0.839, 9.863, 10.74], [0.24, 2.508, 10.745], [8.701, 2.792, 10.928], [2.789, 6.474, 11.043], [5.081, 11.19, 11.518], [4.312, 5.297, 9.637], [9.872, 1.525, 9.351], [-1.263, 7.47, 11.528], [-1.39, 8.887, 9.361], [6.677, 6.19, 10.658], [-2.515, 10.168, 10.942], [4.52, 3.632, 11.618], [4.969, 7.366, 12.149]], "held_atoms": [0, 1, 2, 3, 4, 5, 6, 7, 8, 9, 10, 11, 12, 13, 14, 15, 16, 17, 18, 19, 20, 21, 22, 23, 24, 25, 26, 27, 28, 29, 30, 31, 32, 33, 34, 35], "kicked_atoms": [92, 114, 111, 107, 105], "direction_of_the_kick": [0, 0, 1], "moves_of_over_0.2_Å_by_the_end_of_the_trial_at_15.76_eV": {"O 65": [0.17, -0.14, -0.06], "O 72": [0.08, -0.06, 0.23], "O 73": [-0.04, -0.19, 0.1], "O 74": [0.19, 0.1, 0.07], "O 75": [-0.28, -0.13, -0.02], "Hf 80": [-0.04, -0.17, 0.14], "Hf 81": [0.09, -0.13, -0.15], "O 82": [-0.14, -0.01, 0.26], "Hf 84": [-0.23, -0.06, -0.02], "Hf 88": [0.22, -0.27, 0.29], "Hf 89": [-0.19, -0.07, 0.12], "O 90": [-0.18, -0.07, 0.06], "Hf 92": [-1.07, 0.7, 5.36], "O 94": [0.1, 0.02, 0.23], "O 95": [-0.15, 0.14, 0.14], "O 96": [-0.13, -0.08, 0.16], "O 98": [0.31, 0.01, 0.17], "F 101": [0.16, -0.18, -0.02], "F 102": [0.09, 0.05, 0.28], "F 103": [0.22, -0.02, 0.21], "F 104": [-0.37, -0.07, 0.12], "F 105": [-0.51, 1.2, 5.7], "F 106": [0.47, -0.68, 0.41], "F 107": [-1.52, 0.6, 1.31], "F 108": [0.27, -0.18, 0.88], "F 109": [-0.17, -0.15, 0.15], "F 111": [-1.45, 0.98, 4.14], "F 113": [-0.03, 0.43, -0.27], "F 114": [-0.72, 2.42, 3.76]}}, "run_times": ["r²SCAN relaxation in VASP (115 atoms): 627 s on 32 vCPUs (AMD EPYC).", "single point in VASP (r²SCAN), 8 runs (110 to 115 atoms): 115 to 2,845 s each on 32 vCPUs (AMD EPYC, Intel Xeon).", "single points of a free atom or molecule in VASP, in several spin states (r²SCAN), 5 runs (4 to 5 atoms): 118 to 393 s each on 16 vCPUs (AMD EPYC, Intel Xeon).", "a leg of a r²SCAN trajectory in VASP, 11 runs (115 atoms): 2,155 to 7,576 s each on 32 vCPUs (AMD EPYC, Intel Xeon).", "single points in VASP (r²SCAN, r²SCAN+rVV10, PBEsol, RPBE), 2 runs (110 to 115 atoms): 152 to 207 s each on 32 vCPUs (AMD EPYC, Intel Xeon).", "single points of a free atom or molecule in VASP, in several spin states (r²SCAN, r²SCAN+rVV10, PBEsol, RPBE) (5 atoms): 279 s on 16 vCPUs (Intel Xeon).", "r²SCAN single point in VASP, with Bader's charges by critic2 (115 atoms): 154 s on 32 vCPUs (AMD EPYC).", "single points in VASP (r²SCAN, HSE06), 2 runs (110 to 115 atoms): 905 to 922 s each on 32 vCPUs (AMD EPYC, Intel Xeon).", "single points of a free atom or molecule in VASP, in several spin states (r²SCAN, HSE06) (5 atoms): 188 s on 16 vCPUs (Intel Xeon)."]}